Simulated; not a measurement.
{"material": "amorphous Fe₅₆B₁₆Si₁₆P₁₂", "nominal_atomic_percent": {"B": 16.0, "Fe": 56.0, "P": 12.0, "Si": 16.0}, "how_its_cells_were_made": "The learned potential PET-OMat-S 1.0 cooled 4 melts of about 100 atoms (starting temperature 2200 to 2400 K) at 60 to 67 K/ps, with its pressure corrected to DFT's, to 45% of their starting temperature, and then to 300 K in a few ps. VASP, in r²SCAN at one k-point, with collinear spin from a ferromagnetic start, then relaxed each glass's atoms and volume at 0 K. So fast a quench leaves more disorder than a real glass has, and the composition may really crystallise or unmix.", "cell": "Number 3 of 4. One cell's values scatter about the glass's.", "atoms_in_the_cell": {"B": 16, "Fe": 56, "P": 12, "Si": 16}, "structure": {"method": "A learned potential's quench, relaxed in r²SCAN by VASP.", "cubic_cell_side_angstrom": 10.233, "positions_angstrom": {"B": [[8.75, 0.8, 5.07], [5.1, 7.65, 0.19], [9.79, 0.14, 3.73], [9.86, 3.39, 7.05], [2.18, 5.27, 2.66], [1.33, 0.32, 3.81], [8.45, 6.33, 2.42], [9.77, 6.41, 8.29], [2.85, 8.46, 2.31], [7.73, 5.64, 0.97], [9.9, 7.36, 2.11], [5.7, 10.0, 5.71], [3.55, 1.86, 7.17], [4.67, 9.08, 9.39], [0.64, 2.48, 8.38], [8.32, 4.49, 6.57]], "Fe": [[1.69, 6.87, 1.56], [0.87, 8.7, 3.18], [2.69, 7.01, 3.88], [6.1, 4.45, 5.54], [1.68, 2.99, 6.54], [2.29, 8.79, 6.23], [0.21, 5.99, 3.5], [6.43, 6.23, 9.67], [4.32, 7.36, 8.44], [9.92, 9.39, 5.48], [4.52, 2.1, 0.85], [9.95, 5.82, 0.72], [4.43, 4.83, 9.45], [8.41, 9.98, 8.89], [8.66, 4.29, 2.33], [0.65, 4.57, 8.58], [7.87, 6.25, 7.3], [6.12, 7.87, 6.1], [8.71, 2.02, 3.27], [5.11, 9.55, 1.24], [5.87, 0.43, 9.19], [6.64, 1.52, 1.83], [0.22, 0.73, 9.74], [9.11, 8.91, 1.05], [4.37, 9.95, 7.3], [2.3, 4.61, 0.59], [9.78, 1.23, 7.05], [6.78, 4.0, 7.99], [3.13, 8.33, 0.31], [10.16, 5.42, 6.35], [0.33, 1.84, 4.79], [7.55, 10.08, 6.49], [2.0, 4.49, 4.61], [3.24, 9.66, 3.91], [6.55, 1.27, 4.49], [3.87, 6.23, 6.02], [0.44, 7.91, 9.54], [2.54, 2.0, 3.75], [0.83, 3.7, 2.64], [1.47, 6.92, 7.69], [5.83, 9.31, 3.73], [8.68, 8.06, 3.54], [6.98, 7.68, 1.42], [6.57, 3.86, 0.43], [0.42, 1.15, 2.05], [2.0, 0.91, 8.02], [8.07, 2.6, 5.94], [5.6, 1.74, 6.72], [8.91, 2.69, 8.91], [6.28, 5.35, 2.57], [4.16, 3.9, 7.27], [8.09, 5.72, 4.63], [5.03, 3.1, 3.3], [2.69, 0.26, 1.71], [0.28, 3.25, 0.33], [4.62, 7.24, 2.26]], "P": [[8.39, 7.87, 5.86], [4.6, 0.96, 2.92], [8.48, 2.48, 0.95], [2.22, 5.08, 6.84], [6.59, 7.22, 3.77], [7.38, 1.6, 7.98], [7.09, 3.51, 3.76], [1.09, 9.26, 0.98], [5.57, 5.82, 7.4], [7.23, 10.01, 0.6], [4.18, 8.29, 5.28], [2.56, 6.4, 9.58]], "Si": [[4.4, 4.4, 1.55], [3.45, 0.57, 9.75], [2.18, 0.79, 5.74], [4.04, 2.82, 5.28], [9.74, 3.95, 4.57], [8.37, 7.6, 9.37], [8.53, 4.92, 9.24], [5.23, 2.62, 8.95], [4.28, 5.25, 3.95], [0.25, 9.33, 7.69], [2.31, 2.48, 1.39], [2.59, 3.09, 8.9], [6.46, 8.53, 8.25], [2.47, 8.95, 8.5], [7.91, 10.08, 2.86], [0.73, 7.34, 5.32]]}}, "density": {"method": "The volume that VASP's r²SCAN gave after the learned potential's quench.", "known_error": "Against 31 measured amorphous metals it was 3% high on average, and its root-mean-square error in a change was 9%.", "g_per_cm3": 6.39}}